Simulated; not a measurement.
{"formula": "Ac5Np2O12", "space_group": "P1", "property": "electric field gradients and quadrupole couplings", "method": {"name": "r²SCAN+U (U = 1 eV on Np)", "program": "dft", "known_error": "In our tests on 74 crystals, none a known magnet or with a U, 83 quadrupole couplings lay typically 10% from the measured ones, but small ones can be far off, and in four salts with nearly degenerate d orbitals Fe's Mössbauer splittings were mostly 1.6 to 3 times too large."}, "notes": ["The gradients are for atoms at rest. Vzz is the tensor's principal value of largest size. A coupling is the size of eQVzz/h, for the isotope's tabulated quadrupole moment Q (Stone, IAEA, INDC(NDS)-0833, 2021). A site's number counts its element's sites in the structure's order.", "Spin–orbit coupling is left out, which can move the gradients at and beside Np. In our tests it moved some heavy elements' by next to nothing, and Bi's in Bi₂Se₃ by over half.", "The gradients are those of the magnetic state, whose order, uneven filling of the orbitals or slight distortion can give a site a gradient or an asymmetry that the structure's symmetry forbids. Where it makes a site's atoms differ, the largest is given. An NQR line leaves out the hyperfine field of that order, which would split it.", "The remaining notes are on the crystal's structure and ground state.", "The ground state's moments on neptunium are the spins alone, without the orbital moments that spin–orbit coupling brings. The real moments on neptunium, and their order, may be quite different, or they may vanish.", "With spin–orbit coupling a gap in r²SCAN+U is usually too narrow, so it needn't be nearer the real one than the gap without.", "r²SCAN+U can choose the wrong magnetic order, or give one to a crystal that really has none.", "With a U, an order of the f orbitals can distort a crystal far more than it really does."], "caution": "Some of these results are doubtful; see the notes after them.", "values": {"sites": {"Ac1": {"Vzz_1e21_V_per_m2": 15.4, "asymmetry": 0.63}, "Ac2": {"Vzz_1e21_V_per_m2": 17.9, "asymmetry": 0.93}, "Ac3": {"Vzz_1e21_V_per_m2": 15.3, "asymmetry": 0.74}, "Ac4": {"Vzz_1e21_V_per_m2": 18.5, "asymmetry": 0.89}, "Ac5": {"Vzz_1e21_V_per_m2": 20.5, "asymmetry": 0.7}, "Np1": {"Vzz_1e21_V_per_m2": null}, "Np2": {"Vzz_1e21_V_per_m2": null}, "O1": {"Vzz_1e21_V_per_m2": 0.66, "asymmetry": 0.91, "Vzz_axis": "towards a neighbouring Ac", "isotope": "17O", "quadrupole_coupling_size_MHz": 0.409, "highest_NQR_line_MHz": 0.11}, "O2": {"Vzz_1e21_V_per_m2": -0.84, "asymmetry": 0.24, "Vzz_axis": "at 30° to its shortest bond (to Np)", "isotope": "17O", "quadrupole_coupling_size_MHz": 0.521, "highest_NQR_line_MHz": 0.154}, "O3": {"Vzz_1e21_V_per_m2": 0.76, "asymmetry": 0.81, "Vzz_axis": "at 16° to its shortest bond (to Np)", "isotope": "17O", "quadrupole_coupling_size_MHz": 0.47, "highest_NQR_line_MHz": 0.128}, "O4": {"Vzz_1e21_V_per_m2": -0.82, "asymmetry": 0.87, "Vzz_axis": "at 77° to its shortest bond (to Np)", "isotope": "17O", "quadrupole_coupling_size_MHz": 0.506, "highest_NQR_line_MHz": 0.137}, "O5": {"Vzz_1e21_V_per_m2": 0.99, "asymmetry": 0.56, "Vzz_axis": "towards a neighbouring Np", "isotope": "17O", "quadrupole_coupling_size_MHz": 0.614, "highest_NQR_line_MHz": 0.175}, "O6": {"Vzz_1e21_V_per_m2": -0.62, "asymmetry": 0.87, "Vzz_axis": "at 20° to its shortest bond (to Ac)", "isotope": "17O", "quadrupole_coupling_size_MHz": 0.383, "highest_NQR_line_MHz": 0.104}, "O7": {"Vzz_1e21_V_per_m2": 1.41, "asymmetry": 0.25, "Vzz_axis": "at 22° to its shortest bond (to Np)", "isotope": "17O", "quadrupole_coupling_size_MHz": 0.873, "highest_NQR_line_MHz": 0.259}, "O8": {"Vzz_1e21_V_per_m2": -0.52, "asymmetry": 0.83, "Vzz_axis": "at 23° to its shortest bond (to Ac)", "isotope": "17O", "quadrupole_coupling_size_MHz": 0.323, "highest_NQR_line_MHz": 0.088}, "O9": {"Vzz_1e21_V_per_m2": 1.01, "asymmetry": 0.91, "Vzz_axis": "at 26° to its shortest bond (to Np)", "isotope": "17O", "quadrupole_coupling_size_MHz": 0.627, "highest_NQR_line_MHz": 0.168}, "O10": {"Vzz_1e21_V_per_m2": 0.91, "asymmetry": 0.75, "Vzz_axis": "at 24° to its shortest bond (to Np)", "isotope": "17O", "quadrupole_coupling_size_MHz": 0.566, "highest_NQR_line_MHz": 0.156}, "O11": {"Vzz_1e21_V_per_m2": -0.64, "asymmetry": 0.95, "Vzz_axis": "towards a neighbouring Ac", "isotope": "17O", "quadrupole_coupling_size_MHz": 0.397, "highest_NQR_line_MHz": 0.106}, "O12": {"Vzz_1e21_V_per_m2": -0.83, "asymmetry": 0.17, "Vzz_axis": "at 29° to its shortest bond (to Np)", "isotope": "17O", "quadrupole_coupling_size_MHz": 0.511, "highest_NQR_line_MHz": 0.152}}}, "structure": {"cell": {"a": 6.692, "b": 7.539, "c": 8.076, "alpha": 74.62, "beta": 89.98, "gamma": 63.76}, "sites": [["Ac", "1a", 0, 0, 0], ["Ac", "1a", 0.0054, 0, 0.5345], ["Ac", "1a", 0.3951, 0.2105, 0.7294], ["Ac", "1a", 0.3998, 0.2122, 0.1946], ["Ac", "1a", 0.6947, 0.6049, 0.8649], ["Np", "1a", 0.4546, 0.6056, 0.3649], ["Np", "1a", 0.9445, 0.6047, 0.3653], ["O", "1a", 0.1064, 0.2901, 0.9449], ["O", "1a", 0.1451, 0.2695, 0.4467], ["O", "1a", 0.2042, 0.6117, 0.5437], ["O", "1a", 0.208, 0.6026, 0.1851], ["O", "1a", 0.2761, 0.922, 0.2852], ["O", "1a", 0.2945, 0.9164, 0.7888], ["O", "1a", 0.5956, 0.2878, 0.444], ["O", "1a", 0.6054, 0.2944, 0.9409], ["O", "1a", 0.6925, 0.6062, 0.1806], ["O", "1a", 0.6989, 0.5952, 0.5521], ["O", "1a", 0.7901, 0.9206, 0.7849], ["O", "1a", 0.8066, 0.9401, 0.2829]], "relaxed_in": "r²SCAN+U (U = 1 eV on Np)", "starting_structure": "a calculated one from the Alexandria database"}, "ground_state": {"method": "r²SCAN+U", "program": "dft", "energy_above_hull_meV_per_atom": 72, "magnetic_order": "ferromagnetic", "kind_of_order_is_decided_in_this_method": false}, "notes_on_the_results": {"notes": ["In 10²¹ V/m², Vzz comes out as −17.0 (asymmetry 0.46) at Np1 and +26.1 (asymmetry 0.36) at Np2. That isn't given as a value, since the f shell may be partly filled, and this calculation can't be relied on for which of its orbitals are filled.", "By Löwdin's projections, O5's p orbital along the axis of Vzz holds 1.54 electrons, and the two across it 1.61 each on average; O7's p orbital along the axis of Vzz holds 1.54 electrons, and the two across it 1.61 each on average; O9's p orbital along the axis of Vzz holds 1.58 electrons, and the two across it 1.62 each on average. These counts move charge from anions to cations, so they compare only between sites with like neighbours, and to about 0.03 electron. In our tests an imbalance of under 0.2 electron followed the gradient poorly.", "We haven't compared a gradient at Ac1, Ac2, Ac3, Ac4 and Ac5 with measurement, so the known error doesn't cover it.", "Where the asymmetry is near 1, Vzz's sign and axis say little.", "The remaining notes are on the crystal's structure and ground state.", "The crystal's structure is within 0.1 Å of space group C2.", "The crystal's relaxation began in space group C2/m with 19 atoms in the primitive cell, and didn't keep that symmetry.", "The magnetic order is undecided, since an order that lay near or below parallel spins in rougher runs has no final run on this structure.", "The electrons with a U may settle in several states, and this is the lowest that a search found in this cell."]}, "run_times": {"this_property": ["r²SCAN+U single point with electric field gradients (19 atoms, 120 k-points, spin-polarised): 3.5 min on 16 vCPUs (Intel Xeon).", "r²SCAN+U single point (19 atoms, 120 k-points, spin-polarised): 4.3 min on 16 vCPUs (Intel Xeon).", "Together these used 2.1 vCPU-hours."]}}